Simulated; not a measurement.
{"formula": "ZrIrCu", "space_group": "Cmcm", "property": "Bader charges", "method": {"name": "r²SCAN, with Bader's analysis of the density", "program": "our DFT code", "known_error": "In our tests on over 100 crystals, our DFT code's and VASP's mean charges of an element differed by 0.01 e in the median, and by about 0.3 e at most, in perchlorates, where our DFT code's match a calculation with all the electrons."}, "notes": ["A Bader charge is not an oxidation state: in a salt it's usually smaller, and in an alloy it also counts how the atoms share the space.", "Our own script averages the atoms' charges, and gives any maximum of the density on a bond between two like atoms of a non-metal or metalloid to those atoms.", "Electrons between the atoms, as in an electride, count as an atom's unless the density has a maximum there.", "The values leave out spin–orbit coupling."], "structure": {"cell": {"a": 4.193, "b": 9.189, "c": 5.092}, "sites": [["Zr", "4c", 0, 0.2885, 0.25], ["Ir", "4c", 0, 0.5993, 0.25], ["Cu", "4a", 0, 0, 0]], "relaxed_in": "r²SCAN", "starting_structure": "a calculated one from the Alexandria database"}, "values": {"mean_charges_e": {"Zr": 1.72, "Ir": -1.64, "Cu": -0.09}, "mean_basin_volumes_Å3": {"Zr": 13.2, "Ir": 22.6, "Cu": 13.2}}, "ground_state": {"method": "r²SCAN", "program": "our DFT code", "energy_above_hull_meV_per_atom": 0, "magnetic_order": "none"}, "run_times": {"this_property": ["Our DFT code, r²SCAN single point with Bader charges (6 atoms, 960 k-points): 27 s on 4 vCPUs (AMD EPYC)."]}}